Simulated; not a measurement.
{"formula": "CaTa4O11", "space_group": "P6_322", "property": "a calculation that gave no result", "of": "the paramagnet's gap, local moments and mass enhancement, from its d electrons' repulsion", "method": {"name": "DFT+DMFT, starting from the crystal as relaxed in r²SCAN", "program": "Quantum ESPRESSO 7.5", "settings": {"double_counting": "following", "kelvin": 600, "anion_u": true}, "in_general": "Dynamical mean-field theory solves open d shells' density–density repulsion by quantum Monte Carlo, without magnetic order, spin–orbit coupling or correlations between atoms. It starts from DFT, with a fixed U lowering anions' p levels. U is from linear response (±0.5 eV), and J 70% of the atom's. Gaps are mostly within 1 eV of measurement (Fe₂O₃'s is nearly doubled), γ within about threefold. Some Mott insulators stay metallic. Its bands are r²SCAN's, or PBEsol's if that loop fails, lets a d count run away or loses a high spin. In our tests its gaps on r²SCAN's and PBEsol's bands differed by up to about 0.8 eV, either way. On r²SCAN's its γ was lower in 9 of 10 metals, typically by 15%, and so further below measurement in 8. On r²SCAN's bands over a third of the high-spin oxides of Mn, Fe and Co didn't settle, and so got no values. On PBEsol's, the fluoride MnF₂'s gap is 2 to 4 eV too narrow. Quantum ESPRESSO gives the bands and U. TRIQS gives the orbitals and lattice sums, and w2dynamics the Monte Carlo, which TRIQS repeats. Our own scripts run the loop, fit the self-energy, and derive gaps, masses and γ."}, "notes": ["Its times may leave out other runs that it had begun."], "structure": {"cell": {"a": 6.222, "c": 12.287}, "sites": [["Ca", "2c", "1/3", "2/3", 0.25], ["Ta", "2d", "1/3", "2/3", 0.75], ["Ta", "6g", 0.6414, 0, 0], ["O", "4f", "1/3", "2/3", 0.034], ["O", "6g", 0.2457, 0, 0], ["O", "12i", 0.0545, 0.4343, 0.6557]], "relaxed_in": "r²SCAN", "starting_structure": "a measured one from the Crystallography Open Database"}, "notes_on_the_results": {"notes": ["In PBEsol without spin, the d shells of Ta1 and Ta2 have under 0.25 states in the nearest 1.5 eV of the filled bands or of the empty ones. That is this method's cut-off, so it finds no open shell to correlate."]}, "run_times": {"this_calculation": ["Quantum ESPRESSO, PBEsol ground state with its orbital projections (32 atoms): 20 s on 16 vCPUs (Intel Xeon)."]}}